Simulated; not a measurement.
{"formula": "Sr2AlWO6", "space_group": "I4/mmm", "property": "lattice thermal conductivity", "of": {"temperature_K": 300}, "method": {"name": "the phonons' Boltzmann equation with three-phonon, four-phonon and isotope scattering but none by spins, and wave-like tunnelling between branches, on forces from r²SCAN+U", "program": "The DFT code, phono3py 4.13 and FourPhonon 1.3, with our own scripts for the force constants", "known_error": "Our test against measurement left out runs that failed such a check."}, "notes": ["The crystal is taken as perfectly ordered, and any mixing of its elements on one kind of site, as in a solid solution, would usually lower the conductivity, and greatly if their masses differ widely.", "An element's sites are numbered in the order in which the structure lists them.", "Wavevectors q are in the reciprocal axes of the conventional cell.", "The values leave out spin–orbit coupling.", "The remaining notes are on the crystal's structure and ground state.", "The gap in r²SCAN+U may be too narrow, but a U on Mo or W can also open a gap in a crystal that is really a metal.", "The magnetic orders were compared without spin–orbit coupling, which is strong on W, and can change which is lowest.", "r²SCAN+U can choose the wrong magnetic order, or give one to a crystal that really has none.", "A U can give moments to a compound with one d electron that really has none, as it does the metal SrVO₃, and VO₂, whose ions really pair."], "caution": "Some of these results are doubtful; see the notes after them.", "structure": {"cell": {"a": 5.54, "c": 7.626}, "sites": [["Sr", "4d", 0, 0.5, 0.25], ["Al", "2a", 0, 0, 0], ["W", "2b", 0, 0, 0.5], ["O", "4e", 0, 0, 0.2503], ["O", "8h", 0.2437, 0.2437, 0]], "relaxed_in": "r²SCAN+U (U = 3 eV on W)", "starting_structure": "a calculated one, made by putting other elements into a structure from the Materials Project or the Crystallography Open Database and relaxing it with the learned potential PET-OMat"}, "values": {"conductivity_W_per_m_K": null}, "ground_state": {"method": "r²SCAN+U", "program": "dft", "energy_above_hull_meV_per_atom": 15, "magnetic_order": "antiferromagnetic"}, "notes_on_the_results": {"notes": ["The conductivity isn't settled, since the fitted force constants miss the cubic forces by 32.4%, where the limit is 25%. That is a failure of the fit, which in a magnet or a metal can come of the electrons changing their state as the atoms move.", "The solution itself came to 6.84 W/(m K), as a mean over directions. That and the figures below may be far off, and count as no values. The force constants were fitted to the forces in 44 randomly displaced supercells, with Born charges found by perturbation theory with PBEsol+U, on the crystal as relaxed in that, with a U of 6.2 eV on W.", "By direction, the solution came to 6.59 W/(m K) in the plane of a and b, and 7.35 along c.", "The forces are those of the antiferromagnetic state that was calculated, at 0 K. Its spins or orbitals then have less symmetry than the crystal, so the fit averages the force constants over their domains, and misses the harmonic forces by 7.0%. Heat that the spins carry is left out, and so is their scattering of phonons. That scattering would lower the lattice's part, above all where the spins are disordered. In our test at 300 K, MnF₂, MnO and MnTe, and NiO and Fe₂O₃ with a U, came out at 0.7 to 1.4 times their measured conductivities, but Cr₂O₃ at 3.4 times.", "The heat capacity is 2.77 MJ/(m³ K). In displacements as large as classical thermal motion's, the cubic forces are 15% of the harmonic ones. The strongest bonds set that figure, which says little of a loosely held atom. Over all the modes, most of which carry little heat, the phonons' widths are on average 2.5% of their frequencies. Four-phonon collisions make 14% of the scattering of those that carry the heat.", "Half of the heat is carried by phonons below 111 cm⁻¹, and nine tenths below 312, in a spectrum that reaches 872. Half is carried by free paths of over 6.8 nm, in modes that hold 4.7% of the heat capacity. Half is carried by phonons that are faster than 3.4 km/s, and half by those that live longer than 2.8 ps. These medians follow whichever modes still carry the heat, so more scattering can raise them.", "By frequency, in steps of 50 cm⁻¹ from zero, the shares of the heat are 15, 30, 16, 18, 7, 4, 2, 3 and 1%, with 4% above 450. By branch, counted from the lowest at each wavevector, the first 6 carry 14, 17, 16, 6, 2 and 4%, and the other 24 together 41%.", "These are the 8 modes with the largest shares of the heat on this mesh of 810 wavevectors, each with its number of equivalent wavevectors, its frequency, speed and lifetime, and their joint share: branch 3 at q = (1/9, 0, 1/5), ×8, 74 cm⁻¹, 6.3 km/s, 9.2 ps, 3.4%; branch 3 at q = (1/9, 0, 0), ×4, 45 cm⁻¹, 6.5 km/s, 16 ps, 3.1%; branch 3 at q = (1/9, 1/9, 1/5), ×8, 83 cm⁻¹, 5.9 km/s, 7.5 ps, 2.1%; branch 3 at q = (0, 0, 1/5), ×2, 61 cm⁻¹, 6.6 km/s, 13 ps, 1.8%; branch 2 at q = (1/9, 1/9, 0), ×4, 35 cm⁻¹, 3.7 km/s, 28 ps, 1.6%; branch 2 at q = (1/9, 0, 1/5), ×8, 39 cm⁻¹, 3.4 km/s, 13 ps, 1.5%; branch 1 at q = (1/9, 0, 0), ×4, 21 cm⁻¹, 3.2 km/s, 30 ps, 1.4%; branch 4 at q = (2/9, 1/9, 0), ×8, 93 cm⁻¹, 5.5 km/s, 6.4 ps, 1.3%. The modes nearest Γ also stand for the longer waves that the mesh misses, so their shares, and those of the lowest frequencies, depend on the mesh.", "It would be 19% higher without four-phonon scattering, the same with one isotope of each element, and 3% lower by relaxation times, which treat every collision as resisting the flow. Tunnelling between modes gives 8% of it, or 0.58 W/(m K), which is left out of the shares of the heat above. Our own correction for the longest sound waves, which phono3py's mesh samples poorly, gives 8% of the conductivity. In grains of 100 nm, whose walls scatter every phonon, it is 5.82 W/(m K), or 85% as much. That includes 0.58 W/(m K) of tunnelling, which was calculated again with the walls' scattering added to the modes' widths. Of the heat in those grains, tunnelling aside, half is carried below 132 cm⁻¹ and nine tenths below 345, and the lowest three branches carry 40%. With tunnelling, the conductivity within such a grain is 5.59 W/(m K) along a, 5.59 along b and 6.26 along c. Tunnelling isn't calculated again for the mean values without four-phonon scattering and with one isotope of each element, but is held at 0.58 W/(m K).", "By the fitted force constants, the lowest optical mode at Γ is 63 cm⁻¹, with 100% of its kinetic energy on O (51% on O2 and 48% on O1); and the lowest mode of the waves that double the cell, at q = (1/2, 0, 1/2), is 96 cm⁻¹, moving the atoms mostly perpendicular to c, with 51% of its kinetic energy on Sr, 38% on W and 11% on O. A mode can be low because its atoms are heavy, so these shares needn't show which atom is held most loosely.", "A separate calculation of its harmonic spectrum, by frozen waves, found no imaginary mode at its own wavevectors.", "The remaining notes are on the crystal's structure and ground state.", "The crystal's relaxation began in space group C2/m with 10 atoms in the primitive cell, and ended within 0.03 Å of the higher symmetry of space group I4/mmm.", "The lowest calculated mixture of competing phases rests on the fitted energy of W, with which that metal's compounds are usually off by 0.1 eV for each of its atoms, and seldom by over 0.3. Alloys and other metal-rich compounds of W are left out in r²SCAN+U, and one of them might lower the mixture."]}, "run_times": {"this_property": ["Drawing of randomly displaced supercells: 2 s on 4 vCPUs (AMD EPYC).", "r²SCAN+U single point, 48 runs (spin-polarised): from 29 s (60 atoms, 12 k-points) to 5.1 min (100 atoms, 12 k-points) on 16 vCPUs, summing to 63 min.", "PBEsol+U single point, 4 runs (20 atoms, spin-polarised): from 7 s (24 k-points, light settings) to 15 s (36 k-points) on 4 vCPUs (Intel Xeon), summing to 48 s.", "PBEsol+U search for the lowest filling of the orbitals, 2 runs (20 atoms, 12 k-points, spin-polarised, light settings): 6 to 37 s each on 4 vCPUs (Intel Xeon).", "PBEsol+U relaxation, 2 runs (20 atoms, spin-polarised): 14 s (36 k-points, 8 steps) and 18 s (168 k-points, 2 steps) on 16 vCPUs (AMD EPYC).", "PBEsol+U single point with band energies, 2 runs (20 atoms, 168 k-points, spin-polarised): 19 s (bands at 50 k-points) and 24 s (bands at 147 k-points) on 16 vCPUs (AMD EPYC).", "PBEsol+U DFPT permittivity and Born charges with their ground state (20 atoms, 64 k-points, further k-points of its own for the field's response, spin-polarised): 67 s on 16 vCPUs (AMD EPYC).", "phono3py and FourPhonon, phonon Boltzmann transport with three-phonon scattering and randomly sampled four-phonon processes, after a fit of force constants to given forces (10 atoms, 810 three-phonon q-points): 2.4 min on 16 vCPUs (AMD EPYC).", "Together these used 18 vCPU-hours."]}}